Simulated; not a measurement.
{"formula": "Ba2V2O7", "space_group": "P-1", "property": "vacancy", "of": {"defect": "O vacancy", "charge": 0}, "method": {"name": "r²SCAN supercell, relaxed in a fixed cell", "program": "dft", "known_error": "In 25 pure metals the vacancy's energy was 0.3 eV from the measured one on average and up to 1.1 eV off, and O's in twelve oxides 0.8 eV and up to 1.9; no alloy or metallic compound was checked, and of magnetic compounds only two oxides, whose O vacancies were 0.3 and 0.9 eV too high."}, "notes": ["Only the neutral defect was calculated, though in a crystal with a gap a charged one may cost less.", "An element's sites are numbered in the order in which the structure lists them.", "The remaining notes are on the crystal's structure and ground state.", "A crystal with this formula and space group has been made, but this one began from another, predicted structure, and needn't have the same arrangement of atoms.", "In our tests on thirteen oxides of pentavalent V, the gap in r²SCAN was from 13% narrower than the measured one to 30% wider, and more often wider."], "caution": "Some of these results are doubtful; see the notes after them.", "values": {"formation_energy_with_its_atom_put_in_its_element_eV": null, "element_as": null, "change_of_net_moment_muB": null}, "structure": {"cell": {"a": 7.105, "b": 7.378, "c": 7.632, "alpha": 89.06, "beta": 63.13, "gamma": 84.05}, "sites": [["Ba", "2i", 0.1986, 0.4334, 0.2257], ["Ba", "2i", 0.2591, 0.8558, 0.8059], ["V", "2i", 0.2126, 0.947, 0.3433], ["V", "2i", 0.3324, 0.339, 0.7347], ["O", "2i", 0.0357, 0.8978, 0.6071], ["O", "2i", 0.1516, 0.2315, 0.9286], ["O", "2i", 0.2174, 0.4335, 0.5983], ["O", "2i", 0.2221, 0.7986, 0.1799], ["O", "2i", 0.3699, 0.1104, 0.2334], ["O", "2i", 0.3984, 0.5082, 0.8406], ["O", "2i", 0.4453, 0.8187, 0.4017]], "relaxed_in": "r²SCAN", "starting_structure": "a guess, made by putting other elements into another crystal's structure, and relaxing or resizing it with learned potentials"}, "ground_state": {"method": "r²SCAN", "program": "dft", "energy_above_hull_meV_per_atom": 48, "magnetic_order": "none"}, "notes_on_the_results": {"notes": ["Those differ slightly, which adds to the error of any difference between the runs, and can by itself fail a check.", "Its energy isn't settled. Of the 35 atoms over 5.0 Å away, it moves 1 by more than the 0.5 Å that is allowed. The largest such move is O's 0.70 Å, so the supercell may be too small for it, or the crystal unstable. In a supercell of 66 atoms that repeats every 10.3 Å, the calculation gave 3.95 eV for the vacancy on O1, against O₂ molecules. The cell's net moment changed by 2.00 μB. A lone vacancy's energy in this crystal may be very different, so nothing here counts as a value. A learned potential (PET-OMat) gave DFT its first guess.", "The remaining notes are on the crystal's structure and ground state.", "The crystal lies 48 meV per atom above another structure of this formula, one from the Materials Project in space group P-1 too but with its atoms arranged differently."]}, "run_times": {"this_property": ["The learned potential PET-OMat, relaxations of a supercell with a vacancy (65 atoms, 7 defect positions): 3.3 min on 16 vCPUs (Intel Xeon).", "r²SCAN relaxation in a fixed cell, 14 runs (8 k-points): from 40 s (65 atoms, 9 steps) to 14 min (65 atoms, spin-polarised, 33 steps) on 16 vCPUs (Intel Xeon), summing to 40 min.", "r²SCAN single point, 23 runs: from 11 s (22 atoms, 81 k-points) to 2.4 min (65 atoms, 8 k-points, spin-polarised) on 16 vCPUs (Intel Xeon), summing to 30 min.", "r²SCAN single point (22 atoms, 24 k-points): 23 s on 4 vCPUs (Intel Xeon).", "r²SCAN single point (65 atoms, 8 k-points, spin-polarised): 4.2 min on 16 vCPUs (Intel Xeon).", "Together these used 21 vCPU-hours.", "Its runs, timed or not, include those on the perfect crystal, but not any shared ones behind its element's energy."]}}